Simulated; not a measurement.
{"formula": "Ce3Al", "space_group": "P6_3/mmc", "property": "sound speeds, the Debye temperature, and rough estimates of the thermal conductivity", "method": {"name": "Christoffel's equation for sound, starting from the crystal as relaxed in MS2", "program": "VASP 6.6.1", "run_in": "MS2", "by_quantity": ["Debye temperature, longitudinal speed of sound, transverse speed of sound: MS2, from the elastic constants"], "in_general": "The elastic constants, from strained cells in the ground state's own method, give the speeds and the Debye temperature. Cahill's model gives the conductivity of a glass, and Slack's formula a rough one for the crystal, with no scattering calculated and the anharmonicity guessed from Poisson's ratio. In our test on 51 measured crystals, with r²SCAN's elastic constants, Slack's was typically off by a factor of 2.6, either way. The ground state's own program gives the stresses. Our own scripts fit the elastic constants to them, and apply the published formulas.", "caveats": ["In our tests on magnetic metals, MS2's runs in VASP on one structure settled in states up to 0.17 eV per atom apart."]}, "structure": {"cell": {"a": 6.69, "c": 5.293}, "sites": [["Ce", "6h", 0.8194, 0.6388, 0.25], ["Al", "2c", "1/3", "2/3", 0.25]], "relaxed_in": "MS2", "starting_structure": "a measured one from the Crystallography Open Database"}, "values": {"longitudinal_sound_speed_of_a_polycrystal_in_km/s": 3.21, "shear_sound_speed_of_a_polycrystal_in_km/s": 1.84, "Debye_mean_of_the_sound_speeds_in_km/s": 2.01, "highest_sound_speed_in_any_direction_in_km/s": 3.56, "lowest_sound_speed_in_any_direction_in_km/s": 1.4, "acoustic_impedance_of_a_polycrystal_in_MRayl": 23.3, "Debye_temperature_from_the_elastic_constants_in_K": 203, "least_lattice_thermal_conductivity_at_300_K_by_Cahill's_model_in_W/(m_K)": 0.43, "lattice_thermal_conductivity_at_300_K_by_Slack's_formula_in_W/(m_K)": null}, "notes_on_the_results": {"notes": ["Sound, from the elastic constants by VASP's MS2: in a polycrystal 3.21 km/s lengthwise and 1.84 in shear, from a bulk modulus of 42.0 GPa, a shear modulus of 24.5 GPa and a density of 7.24 g/cm³. Its acoustic impedance is 23.3 MRayl.", "The three waves' speeds in km/s are 3.56, 2.16 and 1.40 along a; 3.48, 1.40 and 1.40 along c. Over all directions they range from 1.40 to 3.56.", "Debye temperature: 203 K, from a mean speed of 2.01 km/s, which is over the single crystal's directions and weights the slowest waves most.", "Cahill's model gives 0.43 W/(m K) at 300 K for the conductivity that its lattice would have as a glass, which is roughly the least that it could have.", "In MS2 it is a metal, whose electrons carry and scatter heat, so Slack's estimate is left out."]}, "run_times": {"this_calculation": ["The learned potential PET-OMat, finite-difference Hessian to precondition DFT's relaxation, 5 runs (8 atoms): 9 to 10 s each on 4 vCPUs (AMD EPYC), summing to 47 s.", "VASP, MS2 relaxation in a fixed cell for the elastic constants, 3 runs (8 atoms, 1,300 k-points, spin-polarised, 3 steps): 24 to 40 min each on 16 vCPUs, summing to 90 min.", "VASP, MS2 relaxation in a fixed cell for the elastic constants, 2 runs (8 atoms, 1,300 k-points, spin-polarised, 7 steps): 2.1 to 2.5 h each on 32 vCPUs.", "Together these used 172 vCPU-hours."]}}